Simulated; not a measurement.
{"formula": "LaIrCuGa5", "space_group": "Imm2", "property": "relaxed structure and formation energy", "method": {"name": "r²SCAN", "program": "dft", "known_error": "On alloys and other crystals with few anions or none in our tests, it missed measured formation enthalpies by 0.05 eV per atom and volumes by 1.5% on average. Its competing phases and elements may have used any of our builds. Put on one zero, their energies agreed within 0.13 meV per atom in nine of ten, but about one magnetic run in fifty ended in another state."}, "notes": ["A learned potential took the relaxation's first steps, and DFT finished it. No distortion of lower symmetry was looked for, except any that an order of spins or orbitals brings, so the crystal may be unstable against one.", "The values with spin–orbit coupling rest on a further run, with no atom moved. All the others leave it out.", "The hull is built from a list of measured and predicted phases of these elements, in the same method. Most of those were relaxed by a learned potential and then loosely by DFT, which in a few left the potential's cell as it was.", "In our tests the cohesive energies of 22 transition metals missed by 0.4 eV per atom on average, and a compound carries its elements' errors in proportion.", "The states at the Fermi level are averaged over about 0.1 eV.", "A label such as Ga1 counts that element's sites, in the structure's order.", "The formation energy is relative to double hcp La, fcc Ir, fcc Cu and α-Ga.", "Our list of phases has no other structure of this formula, so none was compared."], "values": {"formation_energy_eV_per_atom": -0.523, "energy_above_hull_meV_per_atom": 57, "cohesive_energy_eV_per_atom": 4.17, "band_gap_eV": 0.0, "states_at_fermi_level_per_eV_per_atom": 0.34, "unenhanced_sommerfeld_coefficient_mJ_per_K2_per_mol_of_atoms": 0.81, "density_g_per_cm3": 8.6, "volume_Å3_per_atom": 17.93, "magnetic_order": "none", "formation_energy_with_spin_orbit_eV_per_atom": -0.518, "band_gap_with_spin_orbit_eV": 0.0, "states_at_fermi_level_with_spin_orbit_per_eV_per_atom": 0.35, "dimensions_of_bonding": 3, "is_polar": true, "nearest_neighbours_Å": {"Cu–Ga": 2.32, "Ir–Ga": 2.41, "La–Cu": 3.21}, "neighbours": {"La": "2 Cu at 3.21 Å, 14 Ga at 3.32 to 3.77 Å and 2 Ir at 3.42 Å", "Ir": "7 Ga (1 at 2.41, 2 at 2.48 and 4 at 2.58 Å) and 2 La at 3.42 Å", "Cu": "7 Ga (1 at 2.32, 2 at 2.40 and 4 at 2.65 Å) and 2 La at 3.21 Å", "Ga1": "1 Cu at 2.32 Å, 1 Ir at 2.41 Å (Cu–Ga–Ir 180°), 8 Ga (4 at 2.80 and 4 at 2.95 Å) and 2 La at 3.53 Å", "Ga2": "1 Ir at 2.48 Å, 2 Cu at 2.65 Å, 6 Ga at 2.73 to 2.98 Å and 3 La (2 at 3.34 and 1 at 3.71 Å)", "Ga3": "1 Cu at 2.40 Å, 2 Ir at 2.58 Å, 6 Ga at 2.71 to 2.98 Å and 3 La (2 at 3.32 and 1 at 3.77 Å)"}, "lowest_mixture_of_other_formulas": [{"formula": "La2Ir3Ga9", "space_group": "Cmcm", "share_of_atoms": 0.469, "formation_energy_eV_per_atom": -0.731, "structure_is_by_analogy": true}, {"formula": "La2IrGa10", "space_group": "I4/mmm", "share_of_atoms": 0.318, "formation_energy_eV_per_atom": -0.597, "structure_is_by_analogy": true}, {"formula": "Cu9Ga4", "space_group": "P-43m", "share_of_atoms": 0.168, "formation_energy_eV_per_atom": -0.118, "structure_is_from": "the Materials Project"}, {"formula": "LaCuGa3", "space_group": "I4mm", "share_of_atoms": 0.045, "formation_energy_eV_per_atom": -0.608}], "energy_above_that_mixture_meV_per_atom": 57}, "structure": {"cell": {"a": 4.095, "b": 7.054, "c": 9.932}, "sites": [["La", "2a", 0, 0, 0], ["Ir", "2b", 0, 0.5, 0.2247], ["Cu", "2b", 0, 0.5, 0.7486], ["Ga", "2b", 0, 0.5, 0.9822], ["Ga", "4d", 0, 0.1934, 0.3475], ["Ga", "4d", 0, 0.1924, 0.6459]], "relaxed_in": "r²SCAN", "before_relaxation": {"source": "a calculated one from the Open Quantum Materials Database", "space_group": "Imm2", "cell": {"a": 4.102, "b": 7.146, "c": 9.96}, "sites": [["La", "2a", 0, 0, 0], ["Ir", "2b", 0, 0.5, 0.23], ["Cu", "2b", 0, 0.5, 0.7476], ["Ga", "2b", 0, 0.5, 0.9845], ["Ga", "4d", 0, 0.1933, 0.3512], ["Ga", "4d", 0, 0.1931, 0.6458]]}}, "notes_on_the_results": {"notes": ["No lower state came from starting with parallel spins."]}, "run_times": {"relaxation_and_ground_state": ["The learned potential PET-MAD, first guess at the structure, which DFT may not use (8 atoms): 10 s on 4 vCPUs (AMD EPYC).", "r²SCAN single point, 5 runs (8 atoms): from 13 s (72 k-points, spin-polarised) to 30 s (640 k-points) on 4 vCPUs (AMD EPYC), summing to 1.7 min.", "r²SCAN relaxation (8 atoms, 288 k-points, 5 steps): 11 s on 16 vCPUs (AMD EPYC).", "r²SCAN single point with band energies (8 atoms, 288 k-points, bands at 244 k-points): 12 s on 16 vCPUs (AMD EPYC).", "r²SCAN single point with density of states (8 atoms, 135 k-points, 1,080-point k-mesh for the density of states): 18 s on 4 vCPUs (AMD EPYC).", "r²SCAN+SOC single point with density of states (8 atoms, 135 k-points, 1,080-point k-mesh for the density of states): 18 s on 16 vCPUs (AMD EPYC).", "Together these used 19 vCPU-minutes."]}}